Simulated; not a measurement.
{"formula": "Bi2Si3O9", "space_group": "P6_3/m", "property": "point defect", "of": {"defect": "Si vacancy"}, "method": {"name": "r²SCAN supercell at one k-point, searched from several starting structures in PBEsol, corrected for its size, and set against HSE06's band edges", "program": "VASP 6.6.1, with our DFT code for the band edges and the permittivity, and pydefect 0.10.1 for the correction", "known_error": "This sort of defect wasn't checked systematically, but donors' levels deeper than 0.1 eV were 0.4 eV from measured ones on average, and anion vacancies' 0.6 eV; formation energies were 0.5 eV off for Schottky and Frenkel pairs, nearly all in halides, and a like calculation of neutral oxygen vacancies was 0.8 eV off."}, "notes": ["Charges from +4 to −4 were calculated, in a supercell of 84 atoms whose images lie 9.5 Å apart. There, at one mean-value k-point, away from Γ, VASP relaxed 71 defect structures with PBEsol, and then, with r²SCAN, the best at each charge that the defect held. A relaxation stops, often at its first step in the second functional, once it is predicted to gain under 4 meV more in the first or 8 meV in the second, and that gain is counted. One that runs out of steps may have up to 50 meV left. The size correction (after Kumagai and Oba) uses a static permittivity of 7.3 to 11.1 by axis.", "The remaining notes are on the crystal's structure and ground state.", "With spin–orbit coupling a gap in r²SCAN is usually too narrow, so it needn't be nearer the real one than the gap without."], "caution": "Some of these results are doubtful; see the notes after them.", "structure": {"cell": {"a": 6.844, "c": 9.51}, "sites": [["Bi", "4f", "1/3", "2/3", 0.0252], ["Si", "6h", 0.2793, 0.0653, 0.25], ["O", "6h", 0.0565, 0.8102, 0.25], ["O", "12i", 0.0787, 0.6632, 0.6086]], "relaxed_in": "r²SCAN", "starting_structure": "a calculated one from the Materials Project"}, "values": {"host_band_gap_eV": 5.09, "stable_charges": null, "transition_levels": [{"charges": "+3/+2", "above_valence_band_eV": null, "below_conduction_band_eV": null}, {"charges": "+2/0", "above_valence_band_eV": null, "below_conduction_band_eV": null}, {"charges": "0/-1", "above_valence_band_eV": 1.83, "below_conduction_band_eV": 3.26}, {"charges": "-1/-2", "above_valence_band_eV": 1.97, "below_conduction_band_eV": 3.12}, {"charges": "-2/-4", "above_valence_band_eV": 2.92, "below_conduction_band_eV": 2.17}], "formation_energy_with_fermi_level_at_valence_band_top_eV": {"+3": 2.51, "+2": null, "+1": 4.87, "0": 5.76, "-1": 7.59, "-2": 9.56, "-3": 12.75, "-4": 15.39}, "formation_energy_with_fermi_level_in_mid_gap_eV": 4.47, "growth_for_these_energies": {"favours_the_defect": "most", "chemical_potentials_from_elements_at_0_K_eV": {"Si": -6.86}, "in_equilibrium_with": ["O₂ gas at 1000 K and 1 bar", "solid SiO₂ from the Materials Project"]}, "opposite_growth": {"chemical_potentials_from_elements_at_0_K_eV": {"Si": -4.33}, "in_equilibrium_with": ["elemental Bi", "solid SiO₂ from the Materials Project", "solid Bi₄Si₃O₁₂ from the Materials Project"], "adds_to_formation_energy_eV": 2.54}, "unpaired_electrons": {"+3": 1, "+2": 0, "0": 0, "-1": 1, "-2": 0, "-4": 0}, "capture_of_a_carrier": {"charge_before": -4, "captures": "hole", "zero_phonon_line_eV": 2.64, "relaxation_energy_eV": 0.95, "mean_phonon_energy_meV": null, "huang_rhys_factor": null, "classical_barrier_to_nonradiative_capture_eV": null, "emission_peak_if_radiative_eV": 1.69, "emission_width_at_300_K_eV": 0.55}}, "ground_state": {"method": "r²SCAN", "program": "our DFT code", "energy_above_hull_meV_per_atom": 3, "magnetic_order": "none"}, "notes_on_the_results": {"notes": ["Aligned by the mean electrostatic potential, HSE06's valence-band top lies 0.60 eV below r²SCAN's, and its conduction-band bottom 0.23 eV above r²SCAN's, whose gap is 4.26 eV with the supercell's settings. These values leave out spin–orbit coupling, which narrows the ground state's gap by 0.31 eV. Unless it is said below, a deep level stays put while those edges move, so its depth changes by that edge's shift.", "The level (−2/−4) takes more than one electron at once (negative U), and there the charge −3 lies 0.28 eV higher.", "At a charge of −4, one O atom nearby moves 1.0 Å away from the site, and then has 1 Si at 1.62 Å, while 2 other O atoms move 0.7 Å. At a charge of −2, one Bi atom nearby moves 2.0 Å towards the site, and then has 5 O at 2.18 to 2.43 Å, and two O have formed a bond of 1.49 Å. At a charge of −1, with one unpaired electron and 83% of the atoms' spin on two O, one O atom nearby moves 2.4 Å, into the empty site, and then has 1 Si at 1.62 Å, while one other O atom moves 2.1 Å, and two O have formed a bond of 1.41 Å. At a charge of 0, one O atom nearby moves 2.5 Å, into the empty site, and then has 1 O at 1.53 Å and 1 Si at 1.71 Å, while one other O atom moves 1.6 Å, and 3 atoms have between them formed 2 O–O bonds of 1.44 to 1.53 Å. At a charge of +3, with one unpaired electron and 88% of the atoms' spin on three O, one O atom nearby moves 1.6 Å, and then has 1 O at 1.36 Å, while 2 other O atoms move 0.9 to 1.0 Å, and 4 atoms have between them formed 2 O–O bonds of 1.22 to 1.36 Å.", "At a charge of +2 it or the atoms near it can rearrange, but the best such structure that was found misses being stable by 0.14 eV where it comes nearest: one O atom nearby moves 1.6 Å, into the empty site, and then has 2 O at 1.41 to 1.45 Å, while one other O atom moves 1.4 Å towards the site, and 4 atoms have between them formed 3 O–O bonds of 1.41 to 1.48 Å.", "These energies put the crystal 3 meV per atom above its competing phases of other formulas, which is within the functional's error, so it is taken as level with them, which narrows the chemical potentials' range or fixes them.", "At a charge of −4 the defect can capture a hole from the valence-band top, which frees 2.64 eV. The atoms then rearrange, by 34.3 amu^½ Å in mass-weighted distance, and give 0.95 eV to phonons, so the emission peaks at 1.69 eV. Of that relaxation, 0.37 eV is the correction for the cell's size, mostly for the ions' polarisation beyond it. The motion and its forces are only those within the cell. An atom moves by 1.5 Å or more, so that distance is too long if a like site lies nearer. By the forces that set off that motion, the phonons' mean energy is 28 meV, and so the Huang–Rhys factor is 34. That makes the band 0.38 eV wide at half its height in the cold, and 0.55 eV at 300 K. The two states' parabolas cross 0.75 eV up, which is the classical barrier to capture without light. Any error in HSE06's gap passes into these energies. This capture is at the level (−3/−4), 2.64 eV above the valence-band top and 2.45 eV below the conduction-band bottom. That isn't among the levels above, since the state at a charge of −3 misses being stable by 0.28 eV where it comes nearest. In that state, with one unpaired electron and 90% of the atoms' spin on two O, one Bi atom nearby moves 2.3 Å towards the site, and then has 4 O at 2.15 to 2.47 Å. One pair of parabolas doesn't describe so long a move, so the phonons' energy, the Huang–Rhys factor and the barrier can't be trusted. The hole is taken from its band's edge, though by this method it first traps itself in this crystal, by 0.31 eV, which would lower the zero-phonon line by as much. In our tests in GaN, this method's emission peaks were 0.15 to 0.9 eV too low.", "At a charge of +2 at least one starting structure didn't settle, or rearranged the whole cell, and is left out. At a charge of −2 or above, the vacancy's holes can bond the anions around it in many ways. So further starting structures brought those anions together, or moved one towards the empty site. The most promising new structures, if any, were also relaxed in r²SCAN, and count where it finds them clearly lower. A still lower one isn't ruled out.", "The closed shell at a charge of +2 came out unstable beside a stable open one, from whose structure it wasn't started. So a lower form or spin of it may have been missed, and its energy and levels aren't settled.", "These numbers aren't settled, and are only for information. The charges that came out stable are +3, 0, −1, −2 and −4. With the Fermi level at the valence-band top, the formation energy came out at 3.74 eV at a charge of +2. Counted from the valence-band top, the runs put the level (+3/0) at 1.08 eV.", "With the Fermi level at the valence-band top, the formation energy is 4.75 eV at a charge of +4. By these runs that charge is never stable, and in a larger cell the defect may not keep it.", "O₂ is taken as no richer than at 1000 K and 1 bar, and all else is at 0 K. With the Fermi level less than 1.24 eV below the conduction-band bottom its energy is below zero, so it would form until it had pushed the Fermi level back.", "The size correction reaches 3.3 eV, so the energy at a charge of −3 and −4 is less sure. The charge −1 is stable by only 0.07 eV, which is within this method's error, so it may not be stable at all. Only the nearest neighbours are listed, so longer bonds may be left out. In such a compound of Bi, HSE06's gap may be too wide as well as too narrow, and the levels' depths err with it. The edges' error also passes into the formation energies of charged states, and of those with a shallow or localised carrier.", "The remaining notes are on the crystal's structure and ground state.", "Without spin–orbit coupling, a wide gap in r²SCAN of an oxide of Bi is typically within about 10% of the measured edge of absorption."]}, "run_times": {"this_property": ["Our DFT code, r²SCAN single point (28 atoms, 48 k-points): 11 s on 4 vCPUs (AMD EPYC).", "Our DFT code, r²SCAN single point (28 atoms, 144 k-points): 8 s on 16 vCPUs (AMD EPYC).", "Our DFT code, HSE06 single point (28 atoms, 18 k-points): 41 s on 16 vCPUs (AMD EPYC).", "Our DFT code, r²SCAN single point with band energies (28 atoms, 75 k-points, bands at 4 k-points): 20 s on 4 vCPUs (AMD EPYC).", "Our DFT code, r²SCAN DFPT Γ-point phonons, permittivity and Born charges with their ground state (28 atoms, 48 k-points, further k-points of its own for the field's response): 85 s on 16 vCPUs (Intel Xeon).", "pydefect, finite-size charge corrections, 68 runs: 2 to 4 s each on 4 vCPUs, summing to 2.8 min.", "Its runs, timed or not, include those on the perfect crystal, and any on an element, but not those behind its hull of competing phases."]}}